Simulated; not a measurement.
{"material": "AlN with Mg on 16.7% of the cation sites and Si on 16.7% of the cation sites, as a (0001) film at -1% biaxial strain", "series": ["AlN with 8 Mg on cation sites and 8 X on cation sites, in a cell of 48 formula units, as a film at -1% strain: the element X changes", "AlN with n Mg on cation sites and n Si on cation sites, in a cell of 48 formula units, as a film at -1% strain: the number n changes", "AlN with 8 Mg on cation sites and 8 Si on cation sites, in a cell of 48 formula units, as a film: the strain changes", "AlN with 8 X on cation sites and 8 Si on cation sites, in a cell of 48 formula units, as a film at -1% strain: the element X changes"], "method": "Plane-wave PAW DFT in our DFT code, with static nuclei, in a neutral periodic cell of 48 formula units, Al32Mg8Si8N48. Structures were searched with the learned potential PET-MAD, which also proposed the steps, and relaxed on r²SCAN+rVV10's forces at the k-point (¼, ¼, ¼). Values in r²SCAN, PBEsol and LDA are each relaxed again in that functional, on its own lattice, and HSE06's are single points on the r²SCAN+rVV10 structures. Energies, gaps and charges are taken on four k-points that include Γ, after a search for lower electronic states, which also tries spin in the main method, and in the others if the gap is narrow. A gap is between the last filled and the first empty level there, a defect's included. The smooth cutoff is centred at 570 eV, or 510 eV in HSE06. The film is a bulk cell with no surfaces, whose plane is held at this strain from the same composition's stress-free wurtzite phase (positive is tensile). Its height is free. The cations are in one fixed quasi-random arrangement. Coordinations are Hoppe's effective ones, with their weighted bond lengths. The dopants' and vacancies' sites aren't searched again in the reversed state, so it can differ in energy. Uniform reversal is a climbing elastic band on which the columns of atoms along c are held in step. The atoms are otherwise free. A barrier is its top over the starting state. That top wasn't tested for a second unstable direction, so a lower way may lie beside it. The polarisation is half the charge that a reversal moves along c, by Berry phases. Those phases, and the images' and the reversed state's energies, are at (¼, ¼, ¼). The steepest slope is the field along c at which the band's own path would run downhill throughout. Nothing is relaxed in a field, so it only estimates the intrinsic coercive field. Real films switch by nuclei and moving walls, at lower fields. The free path holds no atoms, and its barrier depends on the cell's size. It was searched with PET-MAD, on which its way between the saddles rests. The other methods have only the saddle that is highest in the main one.", "known_errors": ["The checks against measurements give mean differences, for r²SCAN+rVV10 unless another method is named. Our marks were set beforehand. A value's is in brackets, and changes between compositions or stresses have to be within 50% of their size, with 80% going the right way.", "The polarisation, against the remanent one of AlScN, AlBN, AlYN, AlGdN, GaScN and ZnMgO films: 7% off on 15 values (mark 10%); the changes are 37% off; 6 of 6 go the right way. This met our marks.", "The steepest slope of a uniform reversal's energy against its polarisation, in stress-free cells, against alloy films' coercive fields: 4.0 times as large on 9 values (mark 50%). This missed our marks. In clamped AlScN it's 6 times. Films switch by nuclei and moving walls.", "That slope's relative changes, against those of coercive fields: the changes are 39% off; 12 of 14 go the right way. This met our marks.", "Barriers have no measured values. Other dopants weren't checked, nor the effects of vacancies.", "VASP's r²SCAN+rVV10 differs by 1% on 6 barriers (of 228 meV per formula unit on average).", "In undoped crystals, on 24 barriers (of 409 meV per formula unit on average), the differences from the RPA are 3% for r²SCAN+rVV10, 4% for r²SCAN, 8% for PBEsol, 4% for LDA and 2% for HSE06.", "The free path is searched twice, the second time harder, and the lower sound one is kept. ", "Our DFT code warns that the Berry phases' mesh is coarse, but 2×2×4 k-points changed 7 polarisations by 0.2% at most.", "Another quasi-random arrangement of the dopants changed 12 uniform barriers by 4% on average, and 19 meV per formula unit at most."], "starting_state": {"r²SCAN+rVV10": {"a_A": 3.085, "c_A": 5.012, "c_over_a": 1.625, "mean_u": 0.3791, "least_and_most_buckling_of_a_column_A": [0.45, 0.72], "volume_per_cation_site_A3": 20.66, "by_element": {"Al": {"coordination": 3.9, "bond_A": 1.875, "bader_charge_e": 2.5}, "Mg": {"coordination": 3.9, "bond_A": 2.016, "bader_charge_e": 1.69}, "Si": {"coordination": 3.9, "bond_A": 1.762, "bader_charge_e": 3.15}, "N": {"coordination": 3.7, "bond_A": 1.862, "bader_charge_e": -2.47}}, "mean_stress_in_the_plane_GPa": -4.7}, "gap_eV": {"r²SCAN+rVV10": 3.56, "HSE06": 4.37}}, "uniform_reversal": {"by the layered hexagonal structure": {"motion": "Each buckled layer flattens, and buckles the other way.", "barrier_meV_per_formula_unit": {"r²SCAN+rVV10": 504.7, "r²SCAN": 507.4, "PBEsol": 466.6, "LDA": 475.9, "HSE06": 502.9}, "polarisation_uC_per_cm2": {"r²SCAN+rVV10": 139.2, "r²SCAN": 138.9, "PBEsol": 138.3, "LDA": 140.6}, "steepest_slope_as_a_field_there_and_back_MV_per_cm": {"r²SCAN+rVV10": [42.7, 43.0], "r²SCAN": [42.3, 42.6], "PBEsol": [39.6, 39.9], "LDA": [41.4, 41.6]}, "reversed_state's_energy_meV_per_formula_unit": {"r²SCAN+rVV10": 0.9, "r²SCAN": 1.0, "PBEsol": 0.7, "LDA": 0.6}, "r²SCAN+rVV10": {"anions'_mean_travel_against_the_cations_A": 1.211, "effective_charge_of_an_anion_over_that_travel_e": -2.96, "images": {"charge_switched_uC_per_cm2": [0.0, 6.7, 17.8, 37.3, 66.5, 101.7, 140.3, 176.4, 210.5, 239.8, 260.3, 271.8, 278.5], "energy_meV_per_formula_unit": [0.0, 22.2, 82.7, 187.4, 330.2, 455.3, 504.9, 460.4, 341.6, 197.1, 86.2, 23.1, 0.9], "largest_force_left_eV_per_A": 0.04}}, "top": {"r²SCAN+rVV10": {"a_A": 3.085, "c_A": 4.536, "c_over_a": 1.47, "mean_u": 0.5008, "least_and_most_buckling_of_a_column_A": [-0.02, 0.01], "volume_per_cation_site_A3": 18.69, "by_element": {"Al": {"coordination": 3.4, "bond_A": 1.803, "bader_charge_e": 2.52}, "Mg": {"coordination": 3.8, "bond_A": 1.943, "bader_charge_e": 1.7}, "Si": {"coordination": 3.3, "bond_A": 1.7, "bader_charge_e": 3.18}, "N": {"coordination": 3.3, "bond_A": 1.792, "bader_charge_e": -2.49}}, "mean_stress_in_the_plane_GPa": -36.0}, "gap_eV": {"r²SCAN+rVV10": 3.62, "HSE06": 4.35}}}}, "lowest_free_path_found": {"search": "PET-MAD relaxed 10 paths, towards 1 reversed state. The one that was kept, by its r²SCAN+rVV10 top, began as the route by the layered hexagonal structure, taken by single columns. It has 20 high summits in PET-MAD, of which r²SCAN+rVV10 refined 1.", "barrier_meV_per_formula_unit": {"r²SCAN+rVV10": 88.7, "r²SCAN": 85.1, "PBEsol": 86.7, "LDA": 89.8, "HSE06": 86.1}, "r²SCAN+rVV10": {"barrier_eV_per_cell": 4.26, "barrier_over_the_lowest_uniform_one": 0.18, "columns_at_the_top": {"under a fifth of the way": 7, "on their way": 1, "over four fifths of the way": 16}}, "top": {"r²SCAN+rVV10": {"a_A": 3.085, "c_A": 5.093, "c_over_a": 1.651, "mean_u": 0.5478, "least_and_most_buckling_of_a_column_A": [-0.77, 0.72], "volume_per_cation_site_A3": 20.99, "by_element": {"Al": {"coordination": 3.9, "bond_A": 1.873, "bader_charge_e": 2.5}, "Mg": {"coordination": 3.8, "bond_A": 2.01, "bader_charge_e": 1.69}, "Si": {"coordination": 3.8, "bond_A": 1.751, "bader_charge_e": 3.15}, "N": {"coordination": 3.7, "bond_A": 1.856, "bader_charge_e": -2.48}}, "mean_stress_in_the_plane_GPa": -5.6}, "gap_eV": {"r²SCAN+rVV10": 3.48, "HSE06": 4.29}}}, "changes": {"from": "AlN with Mg on 16.7% of the cation sites and Si on 16.7% of the cation sites, as a (0001) film at 0% biaxial strain", "the barrier to uniform reversal by the layered hexagonal structure, in meV per formula unit": {"r²SCAN+rVV10": 71.3, "r²SCAN": 68.8, "PBEsol": 71.4, "LDA": 75.2, "HSE06": 70.8, "methods_agree_on_the_sign": "yes"}, "the barrier on the lowest free path found, in meV per formula unit": {"r²SCAN+rVV10": 1.7, "r²SCAN": 0.9, "PBEsol": 1.9, "LDA": 2.2, "HSE06": 0.6, "methods_agree_on_the_sign": "too close to tell"}, "the polarisation that reverses by the layered hexagonal structure, in μC/cm²": {"r²SCAN+rVV10": 4.8, "r²SCAN": 4.7, "PBEsol": 5.0, "LDA": 5.1, "methods_agree_on_the_sign": "yes"}}, "r²SCAN+rVV10_structure_at_the_top_by_the_layered_hexagonal_structure": {"cell_A": [[9.255, 0.0, 0.0], [0.0, 10.687, 0.0], [0.0, 0.0, 9.072]], "fractional_positions": {"Al": "0.0042 0.9986 0.9793; 0.1706 0.2501 0.9870; 0.9993 0.1647 0.2193; 0.9991 0.9957 0.4596; 0.1689 0.2511 0.4531; 0.0017 0.1641 0.7196; 0.1574 0.4112 0.7164; 0.0003 0.6705 0.2294; 0.1721 0.9101 0.2215; 0.0031 0.5019 0.4624; 0.9895 0.6639 0.7098; 0.1628 0.9202 0.7178; 0.3403 0.1655 0.2316; 0.4986 0.4195 0.2166; 0.4963 0.2544 0.4996; 0.3288 0.4995 0.9353; 0.4989 0.7474 0.9492; 0.5023 0.9150 0.2064; 0.5045 0.7479 0.4903; 0.5055 0.9189 0.7336; 0.8380 0.2544 0.9631; 0.6616 0.1747 0.2267; 0.6668 0.9992 0.4634; 0.8353 0.2442 0.4754; 0.6703 0.1645 0.7120; 0.8393 0.4136 0.6970; 0.6706 0.4902 0.9490; 0.8284 0.9177 0.1931; 0.6620 0.5026 0.4910; 0.8269 0.7566 0.4701; 0.6754 0.6676 0.7366; 0.8326 0.9203 0.7477", "Mg": "0.1729 0.4224 0.2218; 0.3313 0.0003 0.9681; 0.3372 0.9951 0.4714; 0.3267 0.1598 0.7071; 0.5008 0.4207 0.7214; 0.3345 0.6745 0.7250; 0.6622 0.0141 0.9757; 0.8349 0.7461 0.9700", "Si": "0.0039 0.4987 0.9761; 0.1642 0.7453 0.9394; 0.1651 0.7476 0.4994; 0.4974 0.2541 0.9378; 0.3374 0.6667 0.2132; 0.3295 0.5023 0.5043; 0.8295 0.4183 0.2431; 0.6643 0.6612 0.2034", "N": "0.0024 0.9938 0.2188; 0.1676 0.2450 0.2175; 0.0021 0.1646 0.4593; 0.1745 0.4237 0.4698; 0.9985 0.0009 0.7209; 0.1560 0.2523 0.7233; 0.0008 0.1666 0.9805; 0.1586 0.4215 0.9687; 0.9826 0.5022 0.2311; 0.1782 0.7395 0.2229; 0.0051 0.6716 0.4680; 0.1583 0.8988 0.4692; 0.9980 0.5012 0.7091; 0.1507 0.7513 0.7177; 0.0174 0.6543 0.9718; 0.1563 0.8957 0.9710; 0.3329 0.9974 0.2181; 0.5000 0.2581 0.2189; 0.3347 0.1742 0.4640; 0.4888 0.4279 0.4751; 0.3334 0.9837 0.7217; 0.5067 0.2469 0.7207; 0.3443 0.1816 0.9752; 0.4962 0.4147 0.9637; 0.3456 0.5160 0.2240; 0.5001 0.7372 0.2203; 0.3239 0.6638 0.4784; 0.5115 0.9060 0.4579; 0.3188 0.4989 0.7152; 0.5151 0.7505 0.7231; 0.3229 0.6684 0.9610; 0.5038 0.9052 0.9823; 0.6681 0.0079 0.2233; 0.8329 0.2623 0.2231; 0.6644 0.1712 0.4721; 0.8316 0.4163 0.4658; 0.6696 0.0014 0.7153; 0.8367 0.2501 0.7159; 0.6612 0.1939 0.9681; 0.8477 0.4236 0.9751; 0.6738 0.4995 0.2203; 0.8230 0.7445 0.2198; 0.6679 0.6628 0.4545; 0.8338 0.9187 0.4672; 0.6815 0.5035 0.7207; 0.8337 0.7535 0.7188; 0.6561 0.6531 0.9857; 0.8379 0.9217 0.9739"}}, "run_times": ["one route's r²SCAN+rVV10 relaxations and elastic bands in our DFT code, with starts and steps from PET-MAD (96 atoms): 718 s on 8 vCPUs (AMD EPYC 9755).", "a search for paths with PET-MAD, and its r²SCAN+rVV10 saddles in our DFT code, 2 runs (96 atoms): 3,124 to 5,297 s each on 16 vCPUs (AMD EPYC 9755, Intel Xeon 6975P-C).", "r²SCAN+rVV10 single points in our DFT code, with a search for lower electronic states and Bader charges (96 atoms): 272 s on 8 vCPUs (AMD EPYC 9755).", "the phases, bands and saddle relaxed again in r²SCAN, in our DFT code, with steps from PET-MAD (96 atoms): 553 s on 8 vCPUs (AMD EPYC 9755).", "r²SCAN single points in our DFT code, with a search for lower electronic states (96 atoms): 71 s on 8 vCPUs (AMD EPYC 9755).", "the phases, bands and saddle relaxed again in PBEsol, in our DFT code, with steps from PET-MAD (96 atoms): 408 s on 8 vCPUs (AMD EPYC 9755).", "PBEsol single points in our DFT code, with a search for lower electronic states (96 atoms): 61 s on 8 vCPUs (AMD EPYC 9755).", "the phases, bands and saddle relaxed again in LDA, in our DFT code, with steps from PET-MAD (96 atoms): 536 s on 8 vCPUs (AMD EPYC 9755).", "LDA single points in our DFT code, with a search for lower electronic states (96 atoms): 63 s on 8 vCPUs (AMD EPYC 9755).", "HSE06 single points in our DFT code, with a search for lower electronic states (96 atoms): 24 s on one H100.", "r²SCAN+rVV10 single points in our DFT code, with a search for lower electronic states and Berry phases (96 atoms): 149 s on 8 vCPUs (AMD EPYC 9755).", "r²SCAN single points in our DFT code, with a search for lower electronic states and Berry phases (96 atoms): 128 s on 8 vCPUs (AMD EPYC 9755).", "PBEsol single points in our DFT code, with a search for lower electronic states and Berry phases (96 atoms): 96 s on 8 vCPUs (AMD EPYC 9755).", "LDA single points in our DFT code, with a search for lower electronic states and Berry phases (96 atoms): 103 s on 8 vCPUs (AMD EPYC 9755)."]}